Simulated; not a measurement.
{"formula": "La2MoO6", "space_group": "I4_1/acd", "property": "point defect", "of": {"defect": "Mo on La's site"}, "method": {"name": "HSE06 supercell at one k-point, with the atoms held where r²SCAN left them after a search in PBEsol, and corrected for its size", "program": "VASP 6.6.1, with our DFT code for the band gap and the permittivities, and pydefect 0.10.1 for the correction", "known_error": "This sort of defect wasn't checked systematically, but donors' levels deeper than 0.1 eV were 0.3 eV from measured ones on average, and anion vacancies' 0.5 eV."}, "notes": ["Charges from +3 to −1 were calculated, in a supercell of 144 atoms whose images lie 11.6 Å apart. There, at one mean-value k-point, away from Γ, VASP relaxed 20 defect structures with PBEsol, and then, with r²SCAN, the best at each charge that the defect held. A relaxation stops, often at its first step in the second functional, once it is predicted to gain under 4 meV more in the first or 8 meV in the second, and that gain is counted. One that runs out of steps may have up to 50 meV left. The size correction (after Kumagai and Oba) uses a static permittivity of 13.6 to 15.5 by axis.", "VASP then ran HSE06 on four of the defect's structures and on the perfect cell, with the atoms held. Those are the states that were stable in r²SCAN or might become so, with any other spin that lay lowest in PBEsol but that neither of the two could hold, and the hybrid hasn't tested any other charge. The valence-band top is the perfect cell's highest level, moved by r²SCAN's step from its k-point to the true top, and the gap of 4.0 eV is HSE06's by our DFT code.", "Where Mo has a partly filled d or f shell, its levels are less sure, since its structures and spins come from semilocal functionals, and a hybrid too can misplace such a shell.", "Only the nearest neighbours are listed, so longer bonds may be left out.", "In such a compound of Mo, HSE06's gap may be too wide as well as too narrow, and the levels' depths err with it.", "The remaining notes are on the crystal's structure and ground state.", "In a wide-gap oxide of Ti, V, Nb, Ta, Mo or W, the gap in r²SCAN is typically 0 to 15% below the measured edge of absorption, by our tests."], "caution": "Some of these results are doubtful; see the notes after them.", "values": {"host_band_gap_eV": 4.0, "stable_charges": [3, 2, 1, 0], "transition_levels": [{"charges": "+3/+2", "above_valence_band_eV": 2.28, "below_conduction_band_eV": 1.72}, {"charges": "+2/+1", "above_valence_band_eV": 2.56, "below_conduction_band_eV": 1.44}, {"charges": "+1/0", "above_valence_band_eV": 3.38, "below_conduction_band_eV": 0.62}]}, "structure": {"origin_choice": 2, "cell": {"a": 5.8, "c": 32.116}, "sites": [["La", "16d", 0, 0.25, 0.0385], ["Mo", "8a", 0, 0.25, 0.375], ["O", "16e", 0.2439, 0, 0.25], ["O", "32g", 0.1667, 0.0816, 0.8398]], "relaxed_in": "r²SCAN", "starting_structure": "a calculated one from the Materials Project"}, "ground_state": {"method": "r²SCAN", "program": "our DFT code", "energy_above_hull_meV_per_atom": 0, "magnetic_order": "none"}, "notes_on_the_results": {"notes": ["As the Fermi level rises through the gap, the defect's charge goes from +3 to +2, then +1, then 0. (+3/+2) lies 2.28 eV above the valence-band top and 1.72 eV below the conduction-band bottom. (+2/+1) lies 2.56 eV above the valence-band top and 1.44 eV below the conduction-band bottom. (+1/0) lies 3.38 eV above the valence-band top and 0.62 eV below the conduction-band bottom. No negative state was found to be stable in the gap.", "Counting from the valence-band top, the study from r²SCAN's energies, in the same gap, has (+3/+2) at 2.45 eV; (+2/+1) at 2.49 eV; (+1/0) at 3.37 eV.", "At a charge of +3, it has 5 O at 1.78 to 1.90 Å, where La had 8 O at 2.37 to 2.72 Å (of which 3 O are now 3.46 to 3.54 Å away), and lies 0.7 Å off the site, and one O atom has moved 1.5 Å towards the defect's site. At a charge of +2, with one unpaired electron and 86% of the atoms' spin on one Mo, it has 5 O at 1.81 to 2.00 Å, where La had 8 O at 2.37 to 2.72 Å (of which 3 O are now 3.41 to 3.51 Å away), and lies 0.6 Å off the site, and one O atom has moved 1.3 Å towards the defect's site. At a charge of +1, it has 4 O at 1.90 Å, where La had 8 O at 2.37 to 2.72 Å (of which 4 O are now 3.60 Å away), and lies 0.8 Å off the site. At a charge of 0, with one unpaired electron and 82% of the atoms' spin on one Mo, it has 4 O at 1.89 to 2.03 Å, where La had 8 O at 2.37 to 2.72 Å (of which 4 O are now 3.66 Å away), and lies 0.9 Å off the site.", "At a charge of +3, HSE06 leaves a force of 1.1 eV/Å, net of any in the perfect cell, on an atom, so that state might gain up to some tenths of an eV by relaxing.", "In r²SCAN another spin lay about as low at a charge of +1. The hybrid may not have been run with that spin, so such a charge may be more stable than it seems here."]}, "run_times": {"this_property": ["Our DFT code, r²SCAN single point (36 atoms, 25 k-points): 23 s on 4 vCPUs (AMD EPYC).", "Our DFT code, HSE06 single point with band energies (36 atoms, 25 k-points, bands at 3 k-points): 5.9 min on 16 vCPUs (AMD EPYC).", "Our DFT code, r²SCAN single point with band energies (36 atoms, 49 k-points, bands at 4 k-points): 15 s on 16 vCPUs (AMD EPYC).", "Our DFT code, r²SCAN DFPT Γ-point phonons, permittivity and Born charges with their ground state (36 atoms, 25 k-points, further k-points of its own for the field's response): 2.3 min on 16 vCPUs (AMD EPYC).", "pydefect, finite-size charge corrections, 25 runs: 2 to 4 s each on 4 vCPUs, summing to 69 s.", "Its runs, timed or not, include those on the perfect crystal, and the semilocal search for the defect's structures."]}}